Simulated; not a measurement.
{"film": "amorphous LaAlO₃", "guest": "Rb", "method": "Plane-wave PAW DFT in our DFT code, at Γ, in fixed periodic cells with one added atom of the guest. Many starts were proposed by a learned potential, and r²SCAN found every structure here, with a cutoff of 330 eV, coarse grids and a held total spin. Energies are single points at those structures, with a free spin and the program's search for lower electronic states, in r²SCAN, r²SCAN+rVV10 and PBEsol at 570 eV, and in HSE06 and DD-PBE0 at 510 eV. (The cutoffs are smooth, and the program's warnings quote their upper ends, 10% higher.) Another method may prefer another site, spin or path than r²SCAN's. DD-PBE0 is PBE0 with 1/ε∞ of exact exchange, here 0.29. A full shell with a wide gap was tested for a magnetic state only in r²SCAN. There is no spin–orbit coupling, and no thermal or zero-point term. A cell's highest filled and lowest empty Kohn–Sham levels are given where they lie at the guest, shifted for its images, which can put them outside the gap.", "cells": "The film is modelled by 6 periodic cells, with no surface, which were chosen from 8 for a low energy and a wide gap. First the learned potential PET-MAD-S 1.6 quenched them from the melt at a median rate of about 60 K/ps, with springs to keep hot anions from pairing. r²SCAN, in an earlier build of our DFT code, then aged each by keeping whichever of over 100 local disturbances lowered it, and r²SCAN+rVV10 relaxed it to zero stress. This record uses 2 of them.", "check_against_measurements": "We found no measured energy of solution or charge level to check these against. Ten ions' bonds in silica, two silicate glasses and As₂Se₃ were a mean of 3.7% from those in X-ray absorption, and mostly too long, which missed our mark of 3%. The measured ions have compensating charges nearby, which these lack, and six are in a glass of another composition.", "known_errors": "Cells scatter by a median 0.14 eV, and in 10 trials another seed's first search moved the stablest energy by a mean of 0.15 eV (each about 6% of a typical one), and at worst by 0.65 eV. In cells four times as large, 9 energies at charge +1 moved by a mean of 0.02 eV (about 1%), 16 at +2 by 0.10 eV (2%), and 10 at higher charges by 0.25 eV (5%), and at worst by 0.53 eV. About a tenth of charged sites have a potential that is centred away from the guest, and can be further off. VASP's r²SCAN, at the same structures, differed from 21 energies of solution by a mean of 0.04 eV (1.5%). A search twice as hard found a site over 0.1 eV lower for 16 of 81 charges, and ended that much higher for 3. Real films have rarer and deeper sites, and other defects, than a few small cells do, and their density may differ.", "film_alone": {"atoms_in_a_cell": {"Al": 21, "La": 21, "O": 63}, "density_g_per_cm3": 4.99, "r²SCAN_permittivity_at_Γ_as_a_median_of_three_cells": {"static": 16.14, "optical": 3.48}, "gap_at_Γ_eV": {"r²SCAN": 4.15, "r²SCAN+rVV10": 4.06, "PBEsol": 3.61, "HSE06": 5.2, "DD-PBE0": 6.3}}, "definitions": "An energy of solution is that of moving one atom from its own crystal (bcc Rb, relaxed in each semilocal method on a dense mesh), or from the vacuum, to the lowest site found in a cell. Any electrons go to or from the middle of that method's gap. A real contact sets another Fermi level, and each eV higher adds the charge × 1 eV, so a negative energy needn't mean that the metal dissolves. A charge is the whole cell's, and needn't be the guest's oxidation state. Its images are corrected by Kumagai and Oba's scheme. Charges from 0 to +1 were tried. A learned potential relaxed over 100 starts in a cell, in its voids and its bonds, and at each charge r²SCAN relaxed the lowest few and some others. The guest replaces no atom, so a slow reaction with the film could end lower. A charge has values only if r²SCAN leaves no loose electron, hole or spin in the film in at least half of the cells, though the film's own bonds may take up or give a pair of electrons. A level under 0 or over the gap lies in a band. Two of the film's atoms count as bonded up to 0.33 Å over their covalent radii's sum, unless both are Si, Ge, B or P and they share two or more N, O or C neighbours. A bond is listed as broken or made only if their distance also changes by over 0.5 Å, and a metal's contacts with metals, Si or Ge aren't listed.", "stablest_charge_at_mid-gap": {"r²SCAN": "+1", "r²SCAN+rVV10": "+1", "PBEsol": "+1", "HSE06": "+1", "DD-PBE0": "+1"}, "its_mean_energy_of_solution_eV": {"from_its_crystal": {"r²SCAN": -0.49, "r²SCAN+rVV10": -0.84, "PBEsol": -0.65}, "from_the_free_atom": {"r²SCAN": -1.24, "r²SCAN+rVV10": -1.66, "PBEsol": -1.48, "HSE06": -1.13, "DD-PBE0": -1.25}}, "references'_moments_μB": {"the_free_atom": 1.0}, "methods_agree_on": {"the_sign_from_its_crystal": true, "the_sign_from_the_free_atom": true}, "by_charge": {"+1": {"mean_from_its_crystal_eV": {"r²SCAN": -0.49, "r²SCAN+rVV10": -0.84, "PBEsol": -0.65}, "mean_from_the_free_atom_eV": {"r²SCAN": -1.24, "r²SCAN+rVV10": -1.66, "PBEsol": -1.48, "HSE06": -1.13, "DD-PBE0": -1.25}, "r²SCAN_lowest_sites": {"cell 1": {"from_its_crystal_eV": -0.23, "charge_correction_in_that_eV": 0.14, "film's_bonds_changed": {"broken": {"Al–O": 1, "La–O": 2}, "made": {"Al–O": 1, "La–O": 3}}, "neighbours_Å": "O 2.63, O 2.63, O 2.68, O 2.76, O 2.82, O 2.95, La 3.16, O 3.17", "guest's_Bader_charge_e": 0.8, "cell's_moment_μB": 0, "atoms_within_3.6_Å_of_the_guest_xyz": "O 0.57 1.18 2.28; O 1.36 1.01 -2.02; O -1.82 1.89 0.51; O 0.40 -2.73 0.10; O -2.49 -1.31 -0.25; O -1.39 0.37 -2.57; Al -0.16 1.66 -2.62; Al -2.22 -1.03 -1.96; La 2.53 -1.72 0.76; O 2.99 0.66 0.82; La -2.87 0.23 1.70; Al 0.32 -0.17 3.37; Al 2.24 1.75 1.97; O -1.26 -0.97 3.21"}, "cell 2": {"from_its_crystal_eV": -0.75, "charge_correction_in_that_eV": 0.14, "film's_bonds_changed": {"broken": {"La–O": 8}, "made": {"La–O": 8}}, "neighbours_Å": "O 2.74, O 2.75, O 2.79, O 2.92, O 3.15, O 3.34, La 3.64", "guest's_Bader_charge_e": 0.84, "cell's_moment_μB": 0, "atoms_within_3.6_Å_of_the_guest_xyz": "O -2.09 1.70 -0.50; O 0.10 -2.03 1.85; O 2.22 -0.19 -1.68; O 2.45 -0.18 1.58; O -1.59 1.12 2.48; Al 1.73 -1.63 2.27; O -2.87 -1.35 1.04; La -0.59 3.30 -0.58; O -0.27 2.05 -2.92; O -1.65 -0.55 -3.14; O 1.07 3.19 1.26"}}}}, "charges_with_no_value": {"0": "In r²SCAN an electron lies in the film, away from the guest, in most or all of the cells."}, "run_times": ["the guest's starting places, by geometry alone, 2 runs: 7 s each on 4 vCPUs (AMD EPYC 9755).", "relaxations with a learned potential, and not DFT, 8 runs (106 atoms): 5 to 21 s each on one shared H100.", "relaxations at each charge, in r²SCAN at the searches' cutoff, in our DFT code, 2 runs (106 atoms): 42 to 57 s each on one H100.", "single points in r²SCAN, then r²SCAN+rVV10, then PBEsol, with the search for lower states, in our DFT code, 4 runs (105 to 106 atoms): 85 to 150 s each on 8 vCPUs (AMD EPYC, AMD EPYC 9755, Intel Xeon).", "single points in HSE06, then DD-PBE0, with the search for lower states, in our DFT code, 2 runs (105 atoms): 16 to 19 s each on one H200.", "relaxations at each charge, in r²SCAN at the searches' cutoff, in our DFT code: 2 s on 4 vCPUs (AMD EPYC 9755).", "single points in HSE06, then DD-PBE0, with the search for lower states, in our DFT code, 2 runs (106 atoms): 15 s each on one H100.", "relaxations of the film with the guest taken out, in r²SCAN at the searches' cutoff, in our DFT code, 2 runs (105 atoms): 142 to 150 s each on 4 vCPUs (AMD EPYC 9755).", "single points in r²SCAN, with the search for lower states, in our DFT code, 2 runs (105 atoms): 61 to 82 s each on 8 vCPUs (AMD EPYC 9755).", "the free atom in r²SCAN, in our DFT code (1 atoms): 24 s on 8 vCPUs (AMD EPYC).", "the free atom in r²SCAN+rVV10, in our DFT code (1 atoms): 31 s on 8 vCPUs (AMD EPYC).", "the free atom in PBEsol, in our DFT code (1 atoms): 10 s on 8 vCPUs (AMD EPYC).", "the free atom in HSE06, in our DFT code (1 atoms): 27 s on 8 vCPUs (AMD EPYC).", "the free atom in DD-PBE0, in our DFT code (1 atoms): 55 s on 8 vCPUs (AMD EPYC 9755).", "the guest's own crystal, relaxed in r²SCAN, in our DFT code (1 atoms): 12 s on 8 vCPUs (AMD EPYC).", "the guest's own crystal, relaxed in r²SCAN+rVV10, in our DFT code (1 atoms): 15 s on 8 vCPUs (AMD EPYC).", "the guest's own crystal, relaxed in PBEsol, in our DFT code (1 atoms): 9 s on 8 vCPUs (AMD EPYC)."]}